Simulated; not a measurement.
{"formula": "TmCd", "space_group": "Pm-3m", "property": "the elastic constants, and the bulk, shear and Young's moduli", "method": {"name": "small strains, starting from the crystal as relaxed in vdW-DF-cx", "program": "VASP 6.6.1", "run_in": "vdW-DF-cx", "as_run": ["VASP strained the relaxed crystal, in vdW-DF-cx."], "in_general": "The cell is strained slightly along each independent direction, its atoms are relaxed, and the elastic constants are read from the stresses, in the ground state's own method and magnetic order. The moduli are Hill's means for a dense polycrystal at 0 K. They say how a perfect crystal gives at first, and nothing of when it yields or breaks. Our DFT code, VASP or ABINIT gives the forces and stresses, and our own scripts fit the constants to them. Outside our DFT code they also relax the atoms, and they correct VASP's stress for its cutoff.", "caveats": ["Our PAW files hold the 4f electrons of Tm in the core, as those of a trivalent ion, so its 4f moments and levels are left out unless a method treats that shell by name."]}, "notes": ["VASP strained the relaxed crystal, in vdW-DF-cx."], "caution": "Some of these results are doubtful; see the notes after them.", "values": {"bulk_modulus_in_GPa": 69, "shear_modulus_in_GPa": 31, "Young's_modulus_in_GPa": 80}, "structure": {"cell": {"a": 3.636}, "sites": [["Tm", "1a", 0, 0, 0], ["Cd", "1b", 0.5, 0.5, 0.5]], "relaxed_in": "vdW-DF-cx", "starting_structure": "a measured one from the Crystallography Open Database"}, "notes_on_the_results": {"notes": ["Elastic constants in GPa (atoms relaxed under strains of about 2%): C₁₁ = 88.6, C₁₂ = 59.3, C₄₄ = 50.4.", "A polycrystal, by Hill's mean: bulk modulus 69.0 GPa, shear modulus 30.8 GPa, Young's modulus 80.5 GPa, Poisson's ratio 0.31. The crystal is so anisotropic that the mean is only a rough guide, since Reuss's and Voigt's bounds put the shear modulus between 25.5 and 36.1 GPa."]}, "run_times": {"this_calculation": ["The learned potential PET-OMat, finite-difference Hessian to precondition DFT's relaxation, 2 runs (2 atoms): 1 s each on 4 vCPUs (Intel Xeon).", "VASP, vdW-DF-cx relaxation in a fixed cell for the elastic constants, 2 runs (2 atoms, 23×23×23 k-mesh, 1 step): 2.6 min each on 16 vCPUs (Intel Xeon).", "Together these used 82 vCPU-minutes."]}}